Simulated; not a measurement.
{"material": "Al₃Sc(111) on TiSi₂(111) (C49 structure)", "family": "metal films on silicides and a germanide", "design": {"metal": "Al3Sc(111)", "substrate": "C49-TiSi2(111)"}, "interface": "Al₃Sc(111) on TiSi₂(111) (C49 structure)", "metal_structure": "L1₂", "model": "A clean film on a clean face, at 0 K. It is strained to a common cell with at least six of its atoms to a layer, and never to a smaller one or a multiple of that, even where the two lattices match, so it usually meets the face at many different sites. The work of adhesion is the work to part them, or twice the metal's surface energy if that is less. The contact angle follows from it by the Young–Dupré equation.", "method": "r²SCAN+rVV10 with PAW at 450 eV, in the DFT code. The learned potential PET-MAD searched for the face's reconstruction and the film's placing, and DFT relaxed the lowest that it found, with the ceramic's lower half held and the film's outer layers rigid. There is no dipole correction. Each material's crystal and surface energy, and an insulator's band edges, were calculated once beforehand, and aren't among this design's timed runs.", "check_against_measurements": {"summary": "No measurement of wetting was found for these crystals, so the values are unchecked. On insulating oxides and halides, the same method's changes were 0.73 J/m² off, against 0.84 for predicting none.", "properties": {}}, "known_limit": "The work to part is the strained film's, while the metal's surface energy is the unstrained one. The contact angle, the cap on the work of adhesion and any interface energy therefore mix the two, and may be biased where the strain changes the film's area by over 5%, as it does in this cell. The size of that bias wasn't calculated.", "warnings": ["To fit the cell, the film is strained by over 7% in one direction, far more than a thick film would hold. The work to part is that strained film's, while the metal's surface energy, which sets the contact angle and caps the work of adhesion, is the unstrained one.", "The film is perfectly ordered, and none of its elements is let gather at a face. Its contact angle is only formal."], "work_of_adhesion_J_per_m2": 2.19, "work_to_part_J_per_m2": 2.19, "work_to_part_before_sides_relax_J_per_m2": 2.58, "work_to_part_by_PET_MAD_J_per_m2": 1.94, "given_back_as_sides_relax_J_per_m2": {"film": 0.24, "ceramic": 0.15}, "contact_angle_degrees": 63, "metal_surface_energy_J_per_m2": 1.5, "ceramic_surface_energy_mean_of_both_faces_J_per_m2": 1.95, "first_layer_above_highest_ceramic_atom_angstrom": 1.85, "first_layer_to_nearest_ceramic_atom": {"Al–Si": {"least_angstrom": 2.5, "mean_angstrom": 2.61, "film_atoms": 12, "film_atoms_near_the_least": 12, "near_means_within_angstrom": 0.35}, "Al–Ti": {"least_angstrom": 2.83, "mean_angstrom": 3.4, "film_atoms": 12, "film_atoms_near_the_least": 6, "near_means_within_angstrom": 0.35}, "Sc–Si": {"least_angstrom": 2.58, "mean_angstrom": 2.7, "film_atoms": 4, "film_atoms_near_the_least": 4, "near_means_within_angstrom": 0.35}, "Sc–Ti": {"least_angstrom": 3.28, "mean_angstrom": 3.5, "film_atoms": 4, "film_atoms_near_the_least": 3, "near_means_within_angstrom": 0.35}}, "in_the_top_angstrom_of_a_cell_of_the_bare_face": "3 Si and 1 Ti", "area_angstrom2": 102.9, "film_principal_strains": [-0.0134, -0.0951], "angle_as_laid_between_film_shortest_in_plane_bond_and_face_shortest_repeat_degrees": 17.8, "k_mesh": [3, 3, 1], "crystals": ["TiSi₂ is indexed in Cmcm, with a = 3.521 Å, b = 13.469 Å, c = 3.562 Å, as DFT relaxed it. It started from the Materials Project's entry mp-1077503, which PET-MAD relaxed first.", "Al₃Sc is indexed in Pm-3m, with a = 4.079 Å, as DFT relaxed it. It started from the Materials Project's entry mp-2121, which PET-MAD relaxed first."], "structure_relaxed_by_PET_MAD": {"cell_angstrom": [[-7.852, -4.929, 0.0], [5.179, -9.859, 0.0], [0.0, 0.0, 29.357]], "elements": ["Si", "Si", "Si", "Ti", "Ti", "Ti", "Ti", "Ti", "Ti", "Si", "Si", "Si", "Si", "Si", "Si", "Si", "Si", "Si", "Si", "Si", "Si", "Ti", "Ti", "Ti", "Ti", "Ti", "Ti", "Si", "Si", "Si", "Si", "Si", "Si", "Si", "Si", "Si", "Si", "Si", "Si", "Ti", "Ti", "Ti", "Ti", "Ti", "Ti", "Si", "Si", "Si", "Si", "Si", "Si", "Si", "Si", "Si", "Si", "Si", "Si", "Ti", "Ti", "Ti", "Ti", "Ti", "Ti", "Si", "Si", "Si", "Si", "Si", "Si", "Si", "Si", "Si", "Al", "Al", "Al", "Al", "Al", "Al", "Al", "Al", "Al", "Al", "Al", "Al", "Sc", "Sc", "Sc", "Sc", "Al", "Al", "Al", "Al", "Al", "Al", "Al", "Al", "Al", "Al", "Al", "Al", "Sc", "Sc", "Sc", "Sc", "Al", "Al", "Al", "Al", "Al", "Al", "Al", "Al", "Al", "Al", "Al", "Al", "Sc", "Sc", "Sc", "Sc", "Al", "Al", "Al", "Al", "Al", "Al", "Al", "Al", "Al", "Al", "Al", "Al", "Sc", "Sc", "Sc", "Sc"], "positions_angstrom": [[-0.228, -1.939, 5.5], [-2.01, -11.797, 5.5], [-1.119, -6.868, 5.5], [-2.115, -9.245, 5.846], [-1.224, -4.316, 5.846], [4.846, -9.245, 5.846], [-5.698, -6.085, 6.572], [0.372, -11.014, 6.572], [1.263, -6.085, 6.572], [1.278, -3.538, 6.356], [-0.504, -13.396, 6.356], [0.387, -8.467, 6.356], [-3.274, -5.237, 7.154], [2.796, -10.166, 7.154], [-4.165, -10.166, 7.154], [-3.721, -7.691, 7.19], [-2.83, -2.762, 7.19], [3.24, -7.691, 7.19], [-0.238, -4.496, 8.098], [-2.019, -14.354, 8.098], [-1.128, -9.425, 8.098], [-1.303, -6.878, 8.179], [-0.412, -1.949, 8.179], [-2.194, -11.807, 8.179], [-5.633, -8.614, 8.912], [-4.742, -3.685, 8.912], [1.328, -8.614, 8.912], [-5.685, -6.065, 9.05], [0.385, -10.994, 9.05], [1.276, -6.065, 9.05], [-3.253, -7.779, 9.744], [-2.362, -2.85, 9.744], [3.708, -7.779, 9.744], [-2.817, -5.313, 9.746], [3.253, -10.242, 9.746], [-3.708, -10.242, 9.746], [0.55, -2.116, 10.493], [-1.206, -11.964, 10.535], [-0.334, -7.031, 10.564], [-0.453, -4.485, 10.683], [-2.208, -14.328, 10.647], [-1.33, -9.394, 10.685], [-4.74, -6.245, 11.394], [1.347, -11.164, 11.413], [2.238, -6.256, 11.384], [-5.829, -8.631, 11.487], [-4.902, -3.683, 11.535], [1.195, -8.598, 11.488], [-2.403, -5.398, 12.23], [3.719, -10.326, 12.148], [-3.273, -10.323, 12.172], [-2.855, -7.854, 12.22], [-1.948, -2.921, 12.213], [-3.689, -12.775, 12.166], [0.528, -4.653, 13.235], [-6.478, -4.606, 13.175], [-0.259, -9.593, 13.113], [0.468, -2.087, 12.951], [-1.309, -11.914, 13.078], [-0.469, -7.054, 13.172], [-4.803, -8.783, 13.779], [-3.826, -3.854, 13.88], [2.317, -8.764, 13.744], [-5.114, -6.227, 14.2], [1.262, -11.102, 14.219], [2.147, -6.225, 14.104], [-2.515, -8.073, 14.646], [-1.233, -3.146, 14.575], [-3.13, -13.006, 14.543], [-1.892, -5.463, 14.648], [4.229, -10.469, 14.529], [-2.947, -10.535, 14.583], [-12.175, -12.088, 16.504], [-9.645, -7.043, 16.83], [-9.672, -16.905, 16.625], [-7.035, -12.164, 15.965], [-13.518, -9.537, 16.272], [-5.752, -14.546, 16.449], [-10.833, -14.459, 16.892], [-8.278, -9.568, 16.703], [-10.974, -9.586, 16.706], [-8.287, -4.606, 16.797], [-8.399, -14.563, 15.761], [-5.721, -9.551, 16.488], [-7.036, -7.088, 16.262], [-12.264, -7.12, 16.747], [-4.454, -11.984, 16.666], [-9.52, -12.004, 16.9], [-7.028, -8.658, 19.03], [-12.262, -8.715, 19.104], [-4.458, -13.62, 19.079], [-9.661, -13.619, 19.204], [-8.3, -6.238, 19.069], [-8.375, -16.081, 19.102], [-5.762, -11.148, 19.048], [-10.98, -11.168, 19.134], [-5.719, -6.237, 18.936], [-10.944, -6.214, 19.109], [-3.137, -11.178, 19.13], [-8.336, -11.148, 19.185], [-9.656, -8.713, 19.138], [-7.0, -3.752, 19.114], [-7.074, -13.616, 18.946], [-4.423, -8.706, 19.102], [-7.024, -5.389, 21.502], [-7.065, -15.248, 21.502], [-4.434, -10.319, 21.502], [-9.654, -10.319, 21.502], [-5.729, -7.854, 21.502], [-10.949, -7.854, 21.502], [-3.139, -12.783, 21.502], [-8.36, -12.783, 21.502], [-8.339, -7.854, 21.502], [-13.56, -7.854, 21.502], [-5.749, -12.783, 21.502], [-10.97, -12.783, 21.502], [-12.265, -10.319, 21.502], [-9.634, -5.389, 21.502], [-9.675, -15.248, 21.502], [-7.044, -10.319, 21.502], [-12.272, -11.962, 23.857], [-9.641, -7.032, 23.857], [-9.682, -16.891, 23.857], [-7.051, -11.962, 23.857], [-13.567, -9.497, 23.857], [-5.756, -14.426, 23.857], [-10.977, -14.426, 23.857], [-8.346, -9.497, 23.857], [-10.956, -9.497, 23.857], [-8.325, -4.568, 23.857], [-8.366, -14.426, 23.857], [-5.736, -9.497, 23.857], [-7.03, -7.032, 23.857], [-12.251, -7.032, 23.857], [-4.441, -11.962, 23.857], [-9.661, -11.962, 23.857]]}, "structure_relaxed_by_DFT": {"cell_angstrom": [[-7.852, -4.929, 0.0], [5.179, -9.859, 0.0], [0.0, 0.0, 29.357]], "elements": ["Si", "Si", "Si", "Ti", "Ti", "Ti", "Ti", "Ti", "Ti", "Si", "Si", "Si", "Si", "Si", "Si", "Si", "Si", "Si", "Si", "Si", "Si", "Ti", "Ti", "Ti", "Ti", "Ti", "Ti", "Si", "Si", "Si", "Si", "Si", "Si", "Si", "Si", "Si", "Si", "Si", "Si", "Ti", "Ti", "Ti", "Ti", "Ti", "Ti", "Si", "Si", "Si", "Si", "Si", "Si", "Si", "Si", "Si", "Si", "Si", "Si", "Ti", "Ti", "Ti", "Ti", "Ti", "Ti", "Si", "Si", "Si", "Si", "Si", "Si", "Si", "Si", "Si", "Al", "Al", "Al", "Al", "Al", "Al", "Al", "Al", "Al", "Al", "Al", "Al", "Sc", "Sc", "Sc", "Sc", "Al", "Al", "Al", "Al", "Al", "Al", "Al", "Al", "Al", "Al", "Al", "Al", "Sc", "Sc", "Sc", "Sc", "Al", "Al", "Al", "Al", "Al", "Al", "Al", "Al", "Al", "Al", "Al", "Al", "Sc", "Sc", "Sc", "Sc", "Al", "Al", "Al", "Al", "Al", "Al", "Al", "Al", "Al", "Al", "Al", "Al", "Sc", "Sc", "Sc", "Sc"], "positions_angstrom": [[-0.228, -1.939, 5.5], [-2.01, -11.797, 5.5], [-1.119, -6.868, 5.5], [-2.115, -9.245, 5.846], [-1.224, -4.316, 5.846], [4.846, -9.245, 5.846], [-5.698, -6.085, 6.572], [0.372, -11.014, 6.572], [1.263, -6.085, 6.572], [1.278, -3.538, 6.356], [-0.504, -13.396, 6.356], [0.387, -8.467, 6.356], [-3.274, -5.237, 7.154], [2.796, -10.166, 7.154], [-4.165, -10.166, 7.154], [-3.721, -7.691, 7.19], [-2.83, -2.762, 7.19], [3.24, -7.691, 7.19], [-0.238, -4.496, 8.098], [-2.019, -14.354, 8.098], [-1.128, -9.425, 8.098], [-1.303, -6.878, 8.179], [-0.412, -1.949, 8.179], [-2.194, -11.807, 8.179], [-5.633, -8.614, 8.912], [-4.742, -3.685, 8.912], [1.328, -8.614, 8.912], [-5.685, -6.065, 9.05], [0.385, -10.994, 9.05], [1.276, -6.065, 9.05], [-3.253, -7.779, 9.744], [-2.362, -2.85, 9.744], [3.708, -7.779, 9.744], [-2.817, -5.313, 9.746], [3.253, -10.242, 9.746], [-3.708, -10.242, 9.746], [0.564, -2.118, 10.494], [-1.187, -11.96, 10.563], [-0.316, -7.035, 10.586], [-0.443, -4.496, 10.679], [-2.195, -14.332, 10.64], [-1.316, -9.402, 10.683], [-4.741, -6.242, 11.396], [1.343, -11.166, 11.436], [2.241, -6.252, 11.403], [-5.82, -8.63, 11.488], [-4.891, -3.68, 11.559], [1.224, -8.596, 11.493], [-2.392, -5.408, 12.244], [3.734, -10.34, 12.144], [-3.252, -10.323, 12.178], [-2.837, -7.854, 12.232], [-1.936, -2.934, 12.218], [-3.675, -12.78, 12.172], [0.551, -4.639, 13.229], [-6.459, -4.606, 13.162], [-0.2, -9.595, 13.123], [0.495, -2.081, 12.96], [-1.282, -11.912, 13.158], [-0.45, -7.042, 13.224], [-4.803, -8.773, 13.768], [-3.819, -3.857, 13.908], [2.34, -8.784, 13.759], [-5.116, -6.228, 14.181], [1.336, -11.113, 14.251], [2.114, -6.225, 14.133], [-2.526, -8.097, 14.666], [-1.204, -3.184, 14.568], [-3.132, -13.03, 14.554], [-1.954, -5.497, 14.674], [4.213, -10.513, 14.534], [-3.007, -10.554, 14.598], [-12.163, -12.132, 16.484], [-9.66, -7.074, 16.8], [-9.665, -16.951, 16.573], [-7.027, -12.159, 16.022], [-13.511, -9.543, 16.224], [-5.747, -14.562, 16.453], [-10.828, -14.493, 16.9], [-8.29, -9.582, 16.694], [-10.985, -9.612, 16.734], [-8.285, -4.612, 16.774], [-8.391, -14.596, 15.758], [-5.714, -9.551, 16.452], [-7.029, -7.095, 16.226], [-12.277, -7.142, 16.742], [-4.447, -11.999, 16.66], [-9.516, -12.043, 16.886], [-7.032, -8.681, 18.995], [-12.254, -8.73, 19.099], [-4.454, -13.64, 19.054], [-9.665, -13.633, 19.197], [-8.296, -6.255, 19.046], [-8.382, -16.093, 19.079], [-5.758, -11.17, 19.036], [-10.976, -11.19, 19.112], [-5.708, -6.258, 18.91], [-10.953, -6.22, 19.081], [-3.137, -11.204, 19.125], [-8.339, -11.154, 19.163], [-9.656, -8.715, 19.107], [-6.986, -3.774, 19.071], [-7.082, -13.622, 18.909], [-4.426, -8.739, 19.065], [-7.021, -5.408, 21.482], [-7.062, -15.267, 21.482], [-4.431, -10.337, 21.482], [-9.652, -10.337, 21.482], [-5.726, -7.873, 21.482], [-10.946, -7.873, 21.482], [-3.136, -12.802, 21.482], [-8.357, -12.802, 21.482], [-8.336, -7.873, 21.482], [-13.557, -7.873, 21.482], [-5.746, -12.802, 21.482], [-10.967, -12.802, 21.482], [-12.262, -10.337, 21.482], [-9.631, -5.408, 21.482], [-9.672, -15.267, 21.482], [-7.041, -10.337, 21.482], [-12.269, -11.98, 23.837], [-9.638, -7.051, 23.837], [-9.679, -16.91, 23.837], [-7.048, -11.98, 23.837], [-13.564, -9.516, 23.837], [-5.753, -14.445, 23.837], [-10.974, -14.445, 23.837], [-8.343, -9.516, 23.837], [-10.953, -9.516, 23.837], [-8.322, -4.586, 23.837], [-8.364, -14.445, 23.837], [-5.733, -9.516, 23.837], [-7.028, -7.051, 23.837], [-12.248, -7.051, 23.837], [-4.438, -11.98, 23.837], [-9.658, -11.98, 23.837]]}, "run_times": ["search of a film's placings with PET-MAD (136 atoms): 145 s on 16 vCPUs (AMD EPYC).", "r²SCAN+rVV10 relaxation of a slab, 5 runs (64 to 136 atoms): 48 to 248 s each on 16 vCPUs (AMD EPYC, Intel Xeon)."]}